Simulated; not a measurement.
{"formula": "Y2Ru5SiB2", "space_group": "P4/mbm", "property": "plasma frequency and Fermi velocity", "method": {"name": "r²SCAN", "program": "The DFT code and BoltzTraP2 26.3.1", "known_error": "In our tests on 28 metals, its plasma frequencies missed the measured ones by 13% in the median and were mostly too high, most of all in the magnets Fe and FeSn, at 1.7 and 2.6 times the measured."}, "notes": ["BoltzTraP2 interpolated the bands from 1316 irreducible k-points. The sums over the Fermi surface are at 300 K, without spin–orbit coupling. The plasma frequency is Drude's, unscreened. All electrons are taken to have one mean free path λ, which isn't calculated. Correlations that make electrons heavier are left out."], "structure": {"cell": {"a": 9.456, "c": 3.058}, "sites": [["Y", "4g", 0.1758, 0.6758, 0], ["Ru", "2c", 0, 0.5, 0.5], ["Ru", "8j", 0.0677, 0.2121, 0.5], ["Si", "2a", 0, 0, 0], ["B", "4g", 0.377, 0.877, 0]], "relaxed_in": "r²SCAN", "starting_structure": "a calculated one from the Alexandria database"}, "values": {"plasma_frequency_eV": 3.56, "rms_fermi_velocity_1e5_m_per_s": 3.06, "resistivity_times_mean_free_path_1e-16_ohm_m2": 13.9, "lowest_plasma_frequency_eV": 2.85, "highest_plasma_frequency_eV": 4.68, "resistivity_times_mean_free_path_along_best_axis_1e-16_ohm_m2": 9.59, "resistivity_times_mean_free_path_along_worst_axis_1e-16_ohm_m2": 17.9}, "ground_state": {"method": "r²SCAN", "program": "dft", "energy_above_hull_meV_per_atom": 40, "magnetic_order": "none"}, "notes_on_the_results": {"notes": ["The plasma frequency is 2.85 eV in the ab plane and 4.68 along c, with a root mean square of 3.56. On their own k-mesh, these sums have 0.71 states per eV and atom at the Fermi level.", "The resistivity times λ is 17.9 × 10⁻¹⁶ Ω m² in the ab plane and 9.59 along c, with a harmonic mean of 13.9."]}, "run_times": {"this_property": ["r²SCAN single point with band energies, 10 runs (20 atoms, 162 k-points): from 12 s (bands at 42 k-points) to 48 s (bands at 320 k-points) on 16 vCPUs, summing to 5.1 min.", "BoltzTraP2, band interpolation and Boltzmann transport, 5 runs (20 atoms, 13 bands): from 4 s (42 irreducible k-points) to 16 s (1,316 irreducible k-points) on 4 vCPUs (AMD EPYC), summing to 34 s.", "Together these used 84 vCPU-minutes."]}}